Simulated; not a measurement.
{"formula": "Sr2YTaO6", "space_group": "P2_1/c", "property": "point defect", "of": {"defect": "Ta on Y's site"}, "method": {"name": "HSE06 supercell at one k-point, with the atoms held where r²SCAN left them after a search in PBEsol, and corrected for its size", "program": "VASP 6.6.1, with our DFT code for the band gap and the permittivities, and pydefect 0.10.1 for the correction", "known_error": "This sort of defect wasn't checked systematically, but donors' levels deeper than 0.1 eV were 0.3 eV from measured ones on average, and anion vacancies' 0.5 eV."}, "notes": ["Charges from +2 to −4 were calculated, in a supercell of 80 atoms whose images lie 11.6 Å apart. There, at one mean-value k-point, away from Γ, VASP relaxed 24 defect structures with PBEsol, and then, with r²SCAN, the best at each charge that the defect held. A relaxation stops, often at its first step in the second functional, once it is predicted to gain under 4 meV more in the first or 8 meV in the second, and that gain is counted. One that runs out of steps may have up to 50 meV left. The size correction (after Kumagai and Oba) uses a static permittivity of 24 to 29 by axis.", "Where Ta has a partly filled d or f shell, its levels are less sure, since its structures and spins come from semilocal functionals, and a hybrid too can misplace such a shell.", "Each charge's spin was chosen at a k-point that splits degenerate levels, and in PBEsol unless another came close there, so a higher one may be the true one. Only the nearest neighbours are listed, so longer bonds may be left out.", "In such a compound of Ta, HSE06's gap may be too wide as well as too narrow, and the levels' depths err with it.", "The remaining notes are on the crystal's structure and ground state.", "In a wide-gap oxide of Ti, V, Nb, Ta, Mo or W, the gap in r²SCAN is typically 0 to 15% below the measured edge of absorption, by our tests."], "caution": "Some of these results are doubtful; see the notes after them.", "values": {"host_band_gap_eV": 5.47, "stable_charges": null, "transition_levels": [{"charges": "+2/+1", "above_valence_band_eV": 4.79, "below_conduction_band_eV": 0.68}, {"charges": "+1/0", "above_valence_band_eV": 5.06, "below_conduction_band_eV": 0.41}, {"charges": "0/-1", "above_valence_band_eV": null, "below_conduction_band_eV": null}]}, "structure": {"cell": {"a": 5.808, "b": 5.883, "c": 10.069, "beta": 125.03}, "sites": [["Sr", "4e", 0.258, 0.0362, 0.7497], ["Y", "2a", 0, 0, 0], ["Ta", "2d", 0.5, 0, 0.5], ["O", "4e", 0.1848, 0.0237, 0.2655], ["O", "4e", 0.2678, 0.6973, 0.041], ["O", "4e", 0.3502, 0.226, 0.0447]], "relaxed_in": "r²SCAN", "starting_structure": "a measured one from the Crystallography Open Database"}, "ground_state": {"method": "r²SCAN", "program": "our DFT code", "energy_above_hull_meV_per_atom": 0, "magnetic_order": "none"}, "notes_on_the_results": {"notes": ["VASP then ran HSE06 on six of the defect's structures and on the perfect cell, with the atoms held. Those are the states that were stable in r²SCAN or might become so, with any other spin that lay lowest in PBEsol but that neither of the two could hold, and the hybrid hasn't tested any other charge. The valence-band top is the perfect cell's highest level, moved by r²SCAN's step from its k-point to the true top, and the gap of 5.5 eV is HSE06's by our DFT code. These values leave out spin–orbit coupling, which narrows the ground state's gap by 0.05 eV.", "The study in r²SCAN has these doubts. At a charge of −1, but for the move of the conduction-band bottom to HSE06's, electrons are bound hardly more deeply than in the perfect crystal, if at all, and may lie on the host. So that charge isn't counted. By this method an electron also traps itself in the perfect crystal, by 0.22 eV, so no more than the rest of its depth binds it to the defect. Whether a charge more negative than +1 is stable isn't known, since that turns on an energy that this method can't give. The hybrid ran only on its structures, so a level beside a charge of −1 isn't settled here either.", "As the Fermi level rises through the gap, the defect's charge seems to go from +2 to +1, then 0, then −1. (+2/+1) lies 4.79 eV above the valence-band top and 0.68 eV below the conduction-band bottom. (+1/0) lies 5.06 eV above the valence-band top and 0.41 eV below the conduction-band bottom. (0/−1) isn't settled, and came out 5.19 eV above the valence-band top and 0.28 eV below the conduction-band bottom.", "Counting from the valence-band top, the study from r²SCAN's energies, in the same gap, has (+2/+1) at 4.50 eV; (+1/−1) unsettled at 5.15 eV. That study's energy at a charge of +1 isn't plain r²SCAN's, whose self-interaction tends to spread a carrier. The trapped electron's energy is taken from its orbital, as calculated in the same structure without that carrier. Not all of that study's levels are settled.", "At a charge of +2, it has 6 O at 2.02 Å, where Y had 6 O at 2.24 Å. At a charge of +1, with one unpaired electron and 72% of the atoms' spin on one Ta, it has 6 O at 2.01 to 2.11 Å, where Y had 6 O at 2.24 Å. At a charge of 0, with two unpaired electrons and 54% of the atoms' spin on one Ta, it has 6 O at 2.07 to 2.10 Å, where Y had 6 O at 2.24 Å. At a charge of −1, with three unpaired electrons and 48% of the atoms' spin on one Ta, it has 6 O at 2.09 to 2.13 Å, where Y had 6 O at 2.24 Å.", "With self-interaction taken out, the study in r²SCAN traps an electron 0.98 eV from the conduction-band bottom, at a charge of +1. Methods can differ by half an eV or more on such a carrier, even on one structure."]}, "run_times": {"this_property": ["Our DFT code, r²SCAN single point (20 atoms, 36 k-points): 21 s on 4 vCPUs (Intel Xeon).", "Our DFT code, HSE06 single point with band energies (20 atoms, 24 k-points, bands at 4 k-points): 85 s on 16 vCPUs (AMD EPYC).", "Our DFT code, r²SCAN single point with band energies (20 atoms, 64 k-points, bands at 4 k-points): 37 s on 4 vCPUs (Intel Xeon).", "Our DFT code, r²SCAN DFPT Γ-point phonons, permittivity and Born charges with their ground state (20 atoms, 36 k-points, further k-points of its own for the field's response): 33 s on 16 vCPUs (AMD EPYC).", "pydefect, finite-size charge corrections, 38 runs: 1 to 3 s each on 4 vCPUs, summing to 84 s.", "Its runs, timed or not, include those on the perfect crystal, and the semilocal search for the defect's structures."]}}